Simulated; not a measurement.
{"formula": "MoNiRu2", "space_group": "P4/mmm", "property": "Bader charges", "method": {"name": "r²SCAN, with Bader's analysis of the density", "program": "our DFT code", "known_error": "In our tests on over 100 crystals, our DFT code's and VASP's mean charges of an element differed by 0.01 e in the median, and by about 0.3 e at most, in perchlorates, where our DFT code's match a calculation with all the electrons."}, "notes": ["A Bader charge is not an oxidation state: in a salt it's usually smaller, and in an alloy it also counts how the atoms share the space.", "Our own script averages the atoms' charges, and gives any maximum of the density on a bond between two like atoms of a non-metal or metalloid to those atoms.", "Electrons between the atoms, as in an electride, count as an atom's unless the density has a maximum there."], "values": {"mean_charges_e": {"Mo": 0.85, "Ni": -0.2, "Ru": -0.33}, "mean_basin_volumes_Å3": {"Mo": 12.6, "Ni": 11.1, "Ru": 14.6}}, "structure": {"cell": {"a": 3.807, "c": 3.65}, "sites": [["Mo", "1a", 0, 0, 0], ["Ni", "1c", 0.5, 0.5, 0], ["Ru", "2e", 0, 0.5, 0.5]], "relaxed_in": "r²SCAN", "starting_structure": "a calculated one from the Alexandria database"}, "ground_state": {"method": "r²SCAN", "program": "our DFT code", "energy_above_hull_meV_per_atom": 49, "magnetic_order": "none"}, "run_times": {"this_property": ["Our DFT code, r²SCAN single point with Bader charges (4 atoms, 3,888 k-points): 17 s on 4 vCPUs (AMD EPYC)."]}}